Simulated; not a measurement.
{"reaction": "ZrCl2(OiPr)2 → ZrCl(OiPr)2 + Cl", "what": "Loss of Cl from dichlorodiisopropoxozirconium as a radical, in the gas", "ligands": {"OiPr": "isopropoxo"}, "about": "Each species is calculated as one uncharged molecule in vacuum, in its lowest form found, whatever its form in a real solid, liquid or vapour. Molecules are chosen to fill series, and some have never been made.", "series": ["Loss of Cl from MCl2(OiPr)2 as a radical, in the gas", "Loss of Cl from ZrCl2Z2 as a radical, in the gas", "Loss of Cl from ZrClₙ(OiPr)₄₋ₙ as a radical, in the gas"], "method": {"program": "Our DFT code, in Gaussian basis sets, with all electrons and scalar relativity (X2C).", "structures": "Shapes, conformers and spins were searched with the learned potential OrbMol-v2. The lowest few of each spin were then relaxed in PBE0-D3(BJ), which also gave the harmonic vibrations. That used x2c-TZVPPall on C and H, and the energies' basis on other atoms.", "energies": "Single points on those structures, each with a search for lower electronic states, in x2c-TZVPPall (quadruple zeta from K on) with added diffuse functions, and with no counterpoise correction. Open shells are unrestricted, and so is a singlet where that lowers it. Each species has the spin that is lowest in ωB97M-V, which is the main method. ωB97M(2) is a double hybrid. Its second-order term can fail badly for a partly filled d shell, above all in the first row.", "CCSD(T)": "On restricted Hartree–Fock orbitals, in x2c-TZVPPall, plus MP2's change on going to x2c-QZVPPall with added diffuse functions. Hf to Hg instead have cc-pwCVTZ-PP and cc-pwCVQZ-PP, with core potentials. The valence is correlated, with any shells just under it, and the rest is frozen. It isn't extrapolated to a complete basis.", "ωB97M-V in PySCF": "A repeat in a second code, PySCF, on the same structures, in def2-TZVPPD, which has core potentials beyond Kr and otherwise no relativity.", "thermal_terms": "An ideal gas at 1 bar, of rigid rotors with PBE0-D3(BJ)'s unscaled harmonic vibrations. The entropy of modes under about 100 cm⁻¹ is damped by Grimme's formula. Only one conformer counts, so entropies and free energies of floppy molecules are rough. All the methods share these terms, and the spin–orbit shift.", "charges_and_bond_orders": "Intrinsic charges and spin populations come from our DFT code's own form of intrinsic atomic orbitals, and bond orders are Wiberg–Mayer indices in similar orbitals.", "spin_orbit_coupling": "Its shift is that of self-consistent two-component PBE0, in a triple-zeta basis with spin–orbit core potentials on heavy atoms. A light degenerate radical has its first-order lowering instead, and a free F, Cl or Br atom has its hydride's shift plus that lowering (an atom's from our DFT code's built-in PBE atom)."}, "check_against_measurements": "This reaction counts as unchecked, as the check had too few cases like it. On 30 measured transition metals' bond enthalpies (nearly all to F, Cl or methyl, and none of them to Zr or Hf), ωB97M-V is off by a mean of 18 kJ/mol (4.8%), and passes the marks that were set beforehand.", "check_of_the_search": "Of 139 random reactions that were searched again, with 2.5 times the effort and other random starts, 0 of 263 species and 2 of 32 saddles came out over 4 kJ/mol lower. The largest fall in a barrier was 41 kJ/mol (13%). The reaction enthalpies moved by a mean of 0.1 kJ/mol (0.04%). That leaves out 1 whose repeat hadn't ended.", "products_less_reactants": {"enthalpy_at_298_K_kJ_per_mol": {"ωB97M-V": 499.1, "PBE0-D3(BJ)": 494.5, "r²SCAN-D4": 498.2, "ωB97M(2)": 495.9, "CCSD(T)": 492.1, "ωB97M-V in PySCF": 498.6}, "agreement": "The 6 values agree on its sign. They span 7 kJ/mol, or 1% of ωB97M-V's.", "its_parts_kJ_per_mol": {"ωB97M-V electronic energy": 505.5, "spin–orbit shift": -3.7, "PBE0-D3(BJ) zero-point energy": -4.7, "heating to 298 K": 2.0}, "PBE0-D3(BJ)_entropy_at_298_K_J_per_mol_K": 138, "ωB97M-V_Gibbs_energy_at_1_bar_kJ_per_mol": {"298 K": 458, "500 K": 429, "700 K": 400}, "D3(BJ)_dispersion's_part_of_PBE0's_value_kJ_per_mol": 9.9}, "the_broken_bond_in_PBE0-D3(BJ)": {"ligand": "Cl", "distances_Å": {"Zr–Cl": 2.373}, "bond_order": 0.9, "relaxed_force_constant_N_per_m": 210, "ligand's_intrinsic_charge_e": -0.43, "ligand's_Bader_charge_e": -0.68, "electronic_energy_to_part_the_unrelaxed_fragments_kJ_per_mol": 525, "their_relaxation_afterwards_kJ_per_mol": {"the rest": -24, "the ligand": 0}}, "ceilings_on_the_rate": {"method": "A rough ceiling, as no path was searched: the equilibrium constant, times the rate at which the two products would rejoin if every collision of hard spheres 5 Å across did so, and at most kT/h. A barrier to rejoining, a change of spin or the need to line up makes the real rate lower, perhaps by powers of ten. It's the forward rate alone, in the high-pressure limit, so a small molecule at a reactor's pressure can be far slower, and a surface far faster. The rates aren't checked against measurements, and an error of 10 kJ/mol changes one 8-fold at 300 °C. The methods share their entropies, whose error can be tenfold too, and isn't in the spread.", "200 °C": {"log10_of_the_rate_per_s": {"ωB97M-V": -38.0, "PBE0-D3(BJ)": -37.4, "r²SCAN-D4": -37.9, "ωB97M(2)": -37.6, "CCSD(T)": -37.2}, "spread_across_methods_in_powers_of_ten": 0.8, "in_ωB97M-V": {"set_by": "the products' parting", "ΔH_kJ_per_mol": 499, "log10_of_the_prefactor_of_exp(−ΔH/RT)_per_s": 17.1}}, "300 °C": {"log10_of_the_rate_per_s": {"ωB97M-V": -28.3, "PBE0-D3(BJ)": -27.9, "r²SCAN-D4": -28.3, "ωB97M(2)": -28.1, "CCSD(T)": -27.7}, "spread_across_methods_in_powers_of_ten": 0.6, "in_ωB97M-V": {"set_by": "the products' parting", "ΔH_kJ_per_mol": 499, "log10_of_the_prefactor_of_exp(−ΔH/RT)_per_s": 17.1}}, "400 °C": {"log10_of_the_rate_per_s": {"ωB97M-V": -21.6, "PBE0-D3(BJ)": -21.2, "r²SCAN-D4": -21.5, "ωB97M(2)": -21.3, "CCSD(T)": -21.1}, "spread_across_methods_in_powers_of_ten": 0.5, "in_ωB97M-V": {"set_by": "the products' parting", "ΔH_kJ_per_mol": 499, "log10_of_the_prefactor_of_exp(−ΔH/RT)_per_s": 17.1}}}, "species": [{"species": "ZrCl2(OiPr)2", "name": "dichlorodiisopropoxozirconium", "formula": "C6H14Cl2O2Zr", "spin": "singlet", "starts_relaxed": {"by the learned potential": 32, "by DFT, until clearly higher": 3}, "in_PBE0-D3(BJ)": {"bonds_to_the_centre": [{"ligand": "Cl", "count": 2, "distances_Å": {"Zr–Cl": 2.373}, "bond_order": 0.9, "relaxed_force_constant_N_per_m": 210, "ligand's_intrinsic_charge_e": -0.43}, {"ligand": "OiPr", "count": 2, "distances_Å": {"Zr–O": 1.884}, "bond_order": 1.1, "relaxed_force_constant_N_per_m": 417, "ligand's_intrinsic_charge_e": -0.29}], "angles_degrees": {"Cl–Zr–Cl": [113], "Cl–Zr–O": [108, 109], "O–Zr–O": [109]}, "centre's_charge_e": {"intrinsic": 1.44, "Bader": 2.51}, "dipole_moment_D": 4.78, "highest_filled_level_eV": -8.42, "orbital_gap_eV": 7.48, "zero_point_energy_kJ_per_mol": 521.4, "entropy_at_298_K_J_per_mol_K": 558, "strongest_harmonic_infrared_bands_[cm⁻¹,km/mol]": [[397, 101], [1048, 199], [1061, 104], [1168, 419], [1214, 388]], "atoms_Å": "Zr 0.000 0.000 0.000; Cl 1.461 -1.763 -0.621; Cl -1.925 0.121 -1.381; C 0.362 0.049 3.965; C -0.888 -0.205 3.149; C -1.955 0.846 3.373; O -0.557 -0.253 1.782; H 0.780 1.028 3.718; H 1.116 -0.713 3.761; H 0.133 0.032 5.032; H -1.294 -1.190 3.411; H -1.568 1.836 3.121; H -2.828 0.646 2.751; H -2.269 0.856 4.418; C 1.586 3.326 1.419; C 1.505 2.914 -0.036; C 0.701 3.885 -0.874; O 0.931 1.632 -0.132; H 2.162 2.599 1.995; H 0.583 3.395 1.848; H 2.068 4.300 1.515; H 2.520 2.839 -0.445; H 0.646 3.545 -1.908; H 1.160 4.875 -0.857; H -0.316 3.968 -0.485"}}, {"species": "ZrCl(OiPr)2", "name": "chlorodiisopropoxozirconium", "formula": "C6H14ClO2Zr", "spin": "doublet", "⟨S²⟩_in_ωB97M-V": 0.751, "starts_relaxed": {"by the learned potential": 36, "by DFT, until clearly higher": 3}, "in_PBE0-D3(BJ)": {"bonds_to_the_centre": [{"ligand": "Cl", "count": 1, "distances_Å": {"Zr–Cl": 2.388}, "bond_order": 0.85, "relaxed_force_constant_N_per_m": 195, "ligand's_intrinsic_charge_e": -0.48}, {"ligand": "OiPr", "count": 2, "distances_Å": {"Zr–O": 1.9}, "bond_order": 1.07, "relaxed_force_constant_N_per_m": 394, "ligand's_intrinsic_charge_e": -0.33}], "angles_degrees": {"Cl–Zr–O": [122], "O–Zr–O": [117]}, "centre's_charge_e": {"intrinsic": 1.13, "Bader": 2.0}, "centre's_intrinsic_spin_population": 1.05, "dipole_moment_D": 4.12, "highest_filled_level_eV": -4.86, "orbital_gap_eV": 3.37, "zero_point_energy_kJ_per_mol": 516.7, "entropy_at_298_K_J_per_mol_K": 531, "strongest_harmonic_infrared_bands_[cm⁻¹,km/mol]": [[1046, 206], [1173, 324], [1193, 166], [1216, 287], [3136, 105]], "atoms_Å": "Zr 0.000 0.000 0.000; Cl 1.290 0.469 1.954; C -2.856 1.290 -2.414; C -2.700 1.632 -0.946; C -3.902 1.214 -0.124; O -1.546 1.014 -0.436; H -1.970 1.592 -2.975; H -2.993 0.213 -2.537; H -3.723 1.798 -2.840; H -2.560 2.715 -0.844; H -3.752 1.460 0.928; H -4.802 1.723 -0.474; H -4.059 0.136 -0.207; C -0.289 -2.085 -3.354; C 0.691 -2.330 -2.224; C 0.557 -3.718 -1.632; O 0.501 -1.370 -1.216; H -0.123 -2.792 -4.169; H -1.314 -2.208 -2.995; H -0.179 -1.073 -3.746; H 1.713 -2.203 -2.603; H -0.453 -3.865 -1.243; H 1.265 -3.857 -0.814; H 0.749 -4.479 -2.390"}}, {"species": "Cl", "name": "chlorine atom", "formula": "Cl", "smiles": "[Cl]", "spin": "doublet", "⟨S²⟩_in_ωB97M-V": 0.752}], "run_times": ["search over shapes, conformers and spins, with the learned potential OrbMol-v2, 2 runs (24 to 25 atoms): 91 to 121 s each on 4 vCPUs (AMD EPYC).", "PBE0-D3(BJ) relaxations and vibrations, in our DFT code, 2 runs (24 to 25 atoms): 500 to 631 s each on 16 vCPUs (AMD EPYC).", "single points in four functionals, with PBE0's charges and bond orders, in our DFT code, 2 runs (24 to 25 atoms): 141 to 288 s each on 16 vCPUs (AMD EPYC).", "PBE0-D3(BJ) relaxations and vibrations, in our DFT code (1 atoms): 5 s on 4 vCPUs (Intel Xeon).", "single points in four functionals, with PBE0's charges and bond orders, in our DFT code (1 atoms): 7 s on 4 vCPUs (Intel Xeon).", "PBE0 single points without and with spin–orbit coupling, in our DFT code, 2 runs (24 to 25 atoms): 43 to 663 s each on 8 vCPUs (AMD EPYC, Intel Xeon).", "CCSD(T) in a triple-zeta basis, and MP2 in a quadruple-zeta one, in our DFT code, 2 runs (24 to 25 atoms): 48 to 76 s each on one H200.", "PBE0 single points without and with spin–orbit coupling, in our DFT code (2 atoms): 3 s on 4 vCPUs (AMD EPYC).", "CCSD(T) in a triple-zeta basis, and MP2 in a quadruple-zeta one, in our DFT code (1 atoms): 4 s on 4 vCPUs (AMD EPYC).", "PBE0-D3(BJ) single points of the two unrelaxed fragments, in our DFT code (24 atoms): 35 s on 8 vCPUs (AMD EPYC)."]}